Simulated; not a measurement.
{"formula": "La5RhS4", "space_group": "I4/mmm", "property": "plasma frequency and Fermi velocity", "method": {"name": "r²SCAN+rVV10", "program": "The DFT code and BoltzTraP2 26.3.1", "known_error": "In our tests on 28 metals, its plasma frequencies missed the measured ones by 13% in the median and were mostly too high, most of all in the magnets Fe and FeSn, at 1.7 and 2.6 times the measured."}, "notes": ["BoltzTraP2 interpolated the bands from 3927 irreducible k-points. The sums over the Fermi surface are at 300 K, without spin–orbit coupling. The plasma frequency is Drude's, unscreened. All electrons are taken to have one mean free path λ, which isn't calculated. Correlations that make electrons heavier are left out."], "values": {"plasma_frequency_eV": 3.37, "rms_fermi_velocity_1e5_m_per_s": 4.23, "resistivity_times_mean_free_path_1e-16_ohm_m2": 20.5, "lowest_plasma_frequency_eV": 2.36, "highest_plasma_frequency_eV": 3.78, "resistivity_times_mean_free_path_along_best_axis_1e-16_ohm_m2": 16.8, "resistivity_times_mean_free_path_along_worst_axis_1e-16_ohm_m2": 36.6}, "structure": {"cell": {"a": 4.162, "c": 29.369}, "sites": [["La", "2a", 0, 0, 0], ["La", "4e", 0, 0, 0.2018], ["La", "4e", 0, 0, 0.4018], ["Rh", "2b", 0, 0, 0.5], ["S", "4e", 0, 0, 0.1015], ["S", "4e", 0, 0, 0.3018]], "relaxed_in": "r²SCAN+rVV10", "starting_structure": "a calculated one from the Alexandria database"}, "ground_state": {"method": "r²SCAN+rVV10", "program": "dft", "energy_above_hull_meV_per_atom": 37, "magnetic_order": "none"}, "notes_on_the_results": {"notes": ["The plasma frequency is 3.78 eV in the ab plane and 2.36 along c, with a root mean square of 3.37. On their own k-mesh, these sums have 0.62 states per eV and atom at the Fermi level.", "The resistivity times λ is 16.8 × 10⁻¹⁶ Ω m² in the ab plane and 36.6 along c, with a harmonic mean of 20.5."]}, "run_times": {"this_property": ["r²SCAN+rVV10 single point with band energies, 13 runs (10 atoms, 200 k-points): from 9 s (bands at 40 k-points) to 48 s (bands at 1,380 k-points) on 16 vCPUs (AMD EPYC), summing to 5.5 min.", "BoltzTraP2, band interpolation and Boltzmann transport, 5 runs (10 atoms, 5 bands): from 3 s (40 irreducible k-points) to 14 s (1,380 irreducible k-points) on 4 vCPUs (AMD EPYC), summing to 32 s.", "BoltzTraP2, band interpolation and Boltzmann transport (10 atoms, 5 bands, 3,927 irreducible k-points): 95 s on 32 vCPUs (AMD EPYC).", "Together these used 2.3 vCPU-hours."]}}